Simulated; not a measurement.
{"material": "amorphous Hf₀.₅Zr₀.₅O₁.₇₁N₀.₁₉ on 4H-SiC", "family": "amorphous insulators on GaN and silicon carbide", "design": {"channel": "4H-SiC", "host": "Zr", "guest": "Hf", "share": 0.5, "nitrogen": 0.1}, "what": "one cell of amorphous Hf₀.₅Zr₀.₅O₁.₇₁N₀.₁₉", "formula": "Hf17Zr17N6O59", "method": "Quenched from the melt with the learned potential PET-MAD, which also gave the vibrations, and relaxed with its cell in r²SCAN (our DFT code). The gap with vibrations is from one snapshot, so its difference from the gap at rest is noisy. A gap is at Γ. It passes over one filled level for every 20 anions, and up to as many empty ones that are spread over fewer than ten atoms. The optical permittivity is from r²SCAN in VASP.", "check_against_measurements": {"summary": "Barriers for holes were compared with 18 photoemission values from three groups, mostly of simple oxides on GaN. A change of insulator within one group's values was 0.63 eV off, against 1.03 eV for predicting no change, but among the metal oxides alone it was hardly better than predicting no change. Barriers for electrons failed the same check (1.6 eV off, no better than no change), and oxynitrides, the interface's own dipole and the other properties are unchecked.", "properties": {"barrier for holes": {"bar": "missed, with an error in a change of 0.63 eV, where 0.5 was allowed and predicting no change gives 1.03", "least_change_taken_as_resolved": "0.65 eV"}}, "failed": {"barrier for electrons": "an error in a change of 1.63 eV, against a bar of 0.50 and 1.60 for predicting no change"}}, "known_limit": "Against 12 measured cases on GaN and SiC, ten of this method's conduction edges were within about 0.8 eV, as often high as low. MgO's was about 3 eV too low, and that of an oxide of Al and Ti 1.5 eV too high. So a change in the barrier for electrons between insulators was no better than predicting none.", "caveats": ["By our own rule, a cell is partly crystallised if its cations' strongest Bragg peak is over half a perfect crystal's. Glassy ones have 0.15 to 0.4 of it, and some lie between.", "The hybrid's gaps of these glasses can miss those of real films by about 2 eV either way. Silica's is 9.9 eV against a measured 8.9 (Afanas'ev and Stesmans, 2000), and MgO's barriers on GaN are 2.3 eV for holes and 0.1 for electrons, against a measured 1.2 and 2.8 (Supardan and colleagues, 2019)."], "quench_ps": 14.1, "partly_crystallised": false, "density_g_cm3": 7.237, "optical_permittivity_zz": 4.676, "gap_ev": {"r2scan": 3.554, "hse06": 4.418, "dielectric_dependent_pbe0": 4.87, "dielectric_dependent_pbe0_with_vibrations": 4.64}, "cations": {"Hf": {"anions_around": 6.588, "median_bond_angstrom": 2.136}, "Zr": {"anions_around": 6.118, "median_bond_angstrom": 2.134}}, "largest_force_left_ev_angstrom": 0.047, "structure_from_learned_potential": {"lattice_angstrom": [[10.892, 0.0, 0.0], [0.0, 10.892, 0.0], [0.0, 0.0, 10.892]], "sites_fractional": [["O", 0.2974, 0.5456, 0.0768], ["Hf", 0.7287, 0.2927, 0.7682], ["Hf", 0.6482, 0.8241, 0.7047], ["Hf", 0.6899, 0.5352, 0.9438], ["O", 0.5229, 0.6046, 0.9239], ["O", 0.0669, 0.776, 0.0305], ["O", 0.3954, 0.7943, 0.4217], ["Hf", 0.0249, 0.8652, 0.195], ["Hf", 0.2248, 0.6875, 0.9721], ["Zr", 0.2995, 0.8452, 0.265], ["O", 0.7745, 0.0119, 0.5593], ["O", 0.9956, 0.1742, 0.6363], ["Hf", 0.1848, 0.9164, 0.7782], ["Zr", 0.4727, 0.5855, 0.1486], ["O", 0.2825, 0.1094, 0.8304], ["O", 0.4839, 0.2087, 0.2148], ["O", 0.093, 0.7572, 0.7968], ["O", 0.178, 0.9561, 0.1781], ["Zr", 0.7576, 0.5628, 0.6031], ["N", 0.5836, 0.6879, 0.2602], ["Zr", 0.5992, 0.051, 0.2487], ["Hf", 0.038, 0.5992, 0.3569], ["O", 0.0734, 0.5159, 0.6872], ["O", 0.8723, 0.8889, 0.088], ["N", 0.3539, 0.5626, 0.5734], ["O", 0.5588, 0.8805, 0.865], ["O", 0.9845, 0.9286, 0.6], ["O", 0.566, 0.6633, 0.6499], ["O", 0.1438, 0.7285, 0.2643], ["Hf", 0.7558, 0.3464, 0.3956], ["N", 0.4947, 0.0994, 0.9627], ["O", 0.0853, 0.695, 0.5008], ["Zr", 0.8782, 0.033, 0.7193], ["O", 0.8306, 0.1633, 0.8812], ["O", 0.4062, 0.5295, 0.3121], ["O", 0.0808, 0.3186, 0.9123], ["O", 0.6236, 0.9179, 0.0962], ["Hf", 0.5077, 0.2766, 0.0497], ["O", 0.1316, 0.4443, 0.4429], ["O", 0.3947, 0.2781, 0.4249], ["N", 0.7985, 0.8988, 0.8263], ["O", 0.2961, 0.6105, 0.8157], ["Zr", 0.8562, 0.8648, 0.4644], ["O", 0.4358, 0.1148, 0.6234], ["O", 0.4905, 0.0481, 0.4064], ["O", 0.8266, 0.3983, 0.9423], ["Hf", 0.0872, 0.0526, 0.4925], ["O", 0.9926, 0.1935, 0.1433], ["O", 0.0675, 0.4651, 0.2084], ["Hf", 0.6149, 0.112, 0.5461], ["O", 0.7685, 0.6762, 0.0377], ["N", 0.6435, 0.1172, 0.7494], ["Zr", 0.3282, 0.1561, 0.3092], ["O", 0.2246, 0.2748, 0.1946], ["O", 0.7235, 0.9212, 0.3276], ["O", 0.2089, 0.0324, 0.6272], ["O", 0.5945, 0.4469, 0.0924], ["O", 0.8928, 0.499, 0.4736], ["O", 0.8969, 0.7333, 0.3025], ["Hf", 0.3752, 0.9496, 0.5435], ["O", 0.2543, 0.9904, 0.402], ["O", 0.095, 0.5464, 0.9685], ["O", 0.8521, 0.6191, 0.833], ["O", 0.1792, 0.3087, 0.6494], ["O", 0.4162, 0.9854, 0.1965], ["Zr", 0.496, 0.6302, 0.432], ["Zr", 0.1954, 0.6563, 0.6433], ["Zr", 0.3061, 0.3842, 0.5354], ["Zr", 0.4418, 0.9234, 0.0087], ["O", 0.8216, 0.3592, 0.2236], ["Hf", 0.4519, 0.1879, 0.7908], ["Zr", 0.8449, 0.2578, 0.0693], ["O", 0.926, 0.2703, 0.4258], ["Hf", 0.0498, 0.2977, 0.2811], ["O", 0.5866, 0.3156, 0.8837], ["Hf", 0.6788, 0.0337, 0.9256], ["O", 0.8808, 0.39, 0.7004], ["Hf", 0.0114, 0.3632, 0.568], ["O", 0.3495, 0.3245, 0.9761], ["O", 0.6987, 0.2843, 0.5796], ["Zr", 0.1301, 0.1916, 0.7861], ["N", 0.7846, 0.7421, 0.5859], ["O", 0.0424, 0.0274, 0.8291], ["O", 0.6643, 0.4839, 0.7564], ["O", 0.994, 0.9602, 0.36], ["O", 0.2942, 0.8211, 0.6556], ["O", 0.2889, 0.8643, 0.9173], ["Zr", 0.7272, 0.7832, 0.194], ["O", 0.5562, 0.9176, 0.5876], ["O", 0.4192, 0.3592, 0.7025], ["O", 0.3695, 0.7577, 0.1078], ["Zr", 0.4574, 0.5391, 0.7492], ["Zr", 0.9815, 0.484, 0.8429], ["Hf", 0.1959, 0.3973, 0.054], ["O", 0.1545, 0.2024, 0.4063], ["O", 0.6955, 0.1527, 0.0922], ["O", 0.6486, 0.5032, 0.4601], ["O", 0.6813, 0.1807, 0.3693], ["Zr", 0.905, 0.779, 0.9312]]}, "structure_after_r2scan": {"lattice_angstrom": [[10.864, 0.145, 0.103], [0.145, 10.98, 0.009], [0.103, 0.009, 10.801]], "sites_fractional": [["O", 0.2997, 0.5412, 0.0842], ["Hf", 0.7296, 0.2937, 0.7653], ["Hf", 0.6465, 0.8228, 0.7071], ["Hf", 0.6945, 0.5387, 0.944], ["O", 0.5249, 0.6049, 0.9288], ["O", 0.0684, 0.7759, 0.0291], ["O", 0.3979, 0.7969, 0.4249], ["Hf", 0.0246, 0.8657, 0.1923], ["Hf", 0.2297, 0.6851, 0.9805], ["Zr", 0.2982, 0.8435, 0.269], ["O", 0.7755, 0.0157, 0.5536], ["O", 0.9926, 0.1739, 0.6342], ["Hf", 0.1838, 0.9147, 0.783], ["Zr", 0.4767, 0.5853, 0.153], ["O", 0.2805, 0.106, 0.837], ["O", 0.4754, 0.2073, 0.2137], ["O", 0.0876, 0.7612, 0.7935], ["O", 0.1783, 0.9537, 0.1778], ["Zr", 0.7672, 0.5666, 0.606], ["N", 0.5872, 0.6874, 0.2608], ["Zr", 0.5941, 0.0507, 0.2491], ["Hf", 0.043, 0.5975, 0.3579], ["O", 0.0814, 0.5138, 0.6873], ["O", 0.8714, 0.8897, 0.0839], ["N", 0.3592, 0.5655, 0.5778], ["O", 0.5569, 0.8825, 0.8677], ["O", 0.9834, 0.928, 0.598], ["O", 0.5686, 0.6652, 0.6527], ["O", 0.1472, 0.7285, 0.2616], ["Hf", 0.7483, 0.3433, 0.3963], ["N", 0.4945, 0.1011, 0.9657], ["O", 0.0928, 0.6952, 0.4994], ["Zr", 0.875, 0.0337, 0.7173], ["O", 0.8299, 0.1617, 0.8801], ["O", 0.4149, 0.5304, 0.3197], ["O", 0.0834, 0.3201, 0.9089], ["O", 0.6213, 0.9184, 0.0972], ["Hf", 0.5101, 0.2785, 0.0518], ["O", 0.1407, 0.4456, 0.4438], ["O", 0.3791, 0.2716, 0.4235], ["N", 0.7976, 0.8981, 0.824], ["O", 0.2985, 0.6126, 0.8201], ["Zr", 0.8564, 0.8668, 0.4617], ["O", 0.4331, 0.1151, 0.6291], ["O", 0.488, 0.0479, 0.4091], ["O", 0.8276, 0.3976, 0.9398], ["Hf", 0.0848, 0.0502, 0.4928], ["O", 0.991, 0.186, 0.1326], ["O", 0.0642, 0.4632, 0.2085], ["Hf", 0.6131, 0.1122, 0.5474], ["O", 0.7732, 0.6771, 0.0362], ["N", 0.6463, 0.1176, 0.7485], ["Zr", 0.3171, 0.1544, 0.3041], ["O", 0.216, 0.2706, 0.1868], ["O", 0.7209, 0.9218, 0.3265], ["O", 0.2054, 0.0342, 0.6321], ["O", 0.5994, 0.4445, 0.0941], ["O", 0.9034, 0.5097, 0.4728], ["O", 0.8995, 0.737, 0.3011], ["Hf", 0.3752, 0.9533, 0.5462], ["O", 0.2525, 0.9902, 0.4047], ["O", 0.0977, 0.5483, 0.9662], ["O", 0.8521, 0.6187, 0.8268], ["O", 0.1807, 0.3016, 0.6449], ["O", 0.4123, 0.9857, 0.1988], ["Zr", 0.5028, 0.6336, 0.4369], ["Zr", 0.1968, 0.6594, 0.6453], ["Zr", 0.3088, 0.3876, 0.5388], ["Zr", 0.4367, 0.927, 0.0097], ["O", 0.8302, 0.3499, 0.2234], ["Hf", 0.4488, 0.1901, 0.7958], ["Zr", 0.8422, 0.2524, 0.0621], ["O", 0.9191, 0.2782, 0.429], ["Hf", 0.0338, 0.2944, 0.2706], ["O", 0.587, 0.3134, 0.8825], ["Hf", 0.6776, 0.0326, 0.9287], ["O", 0.8832, 0.3943, 0.6968], ["Hf", 0.0162, 0.3635, 0.5636], ["O", 0.3528, 0.3235, 0.9708], ["O", 0.6963, 0.2834, 0.5782], ["Zr", 0.1286, 0.1861, 0.7835], ["N", 0.7856, 0.7446, 0.5847], ["O", 0.0385, 0.0277, 0.8288], ["O", 0.6654, 0.4834, 0.7572], ["O", 0.9923, 0.962, 0.3581], ["O", 0.2941, 0.8223, 0.6574], ["O", 0.2882, 0.8599, 0.9209], ["Zr", 0.7291, 0.7843, 0.1932], ["O", 0.5569, 0.9194, 0.5909], ["O", 0.4202, 0.3607, 0.7041], ["O", 0.3723, 0.7558, 0.1106], ["Zr", 0.4603, 0.5385, 0.7506], ["Zr", 0.9859, 0.4819, 0.8421], ["Hf", 0.1972, 0.3978, 0.0509], ["O", 0.1373, 0.1977, 0.3969], ["O", 0.6923, 0.1529, 0.0936], ["O", 0.6551, 0.5051, 0.4647], ["O", 0.6731, 0.1839, 0.3665], ["Zr", 0.9079, 0.7782, 0.9256]]}, "run_times": ["r²SCAN and HSE06 on the channel's crystal in our DFT code (8 atoms): 8 s on 16 vCPUs (Intel Xeon).", "melt, quench and vibrations of the glass with PET-MAD, 6 runs (99 atoms): 913 to 2,389 s each on 4 vCPUs (AMD EPYC, Intel Xeon).", "r²SCAN relaxation of the glass in our DFT code, 6 runs (99 atoms): 178 to 610 s each on 16 vCPUs (Intel Xeon).", "levels of the glass in our DFT code, once with HSE06 and twice with dielectric-dependent PBE0, 6 runs (99 atoms): 324 to 1,142 s each on 16 vCPUs (AMD EPYC, Intel Xeon).", "melt and quench of the insulator on the channel with PET-MAD, 10 runs (272 atoms): 1,339 to 4,068 s each on 16 vCPUs (AMD EPYC).", "r²SCAN relaxation of the stack in our DFT code, 10 runs (368 atoms): 256 to 518 s each on 16 vCPUs (Intel Xeon)."]}